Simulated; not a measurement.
{"formula": "Y2ScRuGa3Ge2", "space_group": "Amm2", "property": "Mössbauer parameters", "of": {"nucleus": "99Ru"}, "method": {"name": "r²SCAN", "program": "dft", "known_error": "In our tests its isomer shifts missed 11 measured ones by 0.06 mm/s on average, of a range of 1.9."}, "notes": ["The parameters are for atoms at rest. Velocities are for the γ ray of 89.4 keV. The coupling is eQVzz, for the excited level's tabulated quadrupole moment Q of +231 mb (Stone, IAEA, INDC(NDS)-0833, 2021).", "The isomer shift is against Ru metal, from the density at the nucleus by a straight line that is fitted to the measured shifts of 11 sites. Four of those are complex ions, which we calculated in salts of our own choice. We haven't compared this nucleus's calculated couplings with measured ones.", "Where the asymmetry is near 1, the signs and Vzz's axis say little."], "values": {"sites": {"Ru": {"isomer_shift_mm_per_s": -0.32, "quadrupole_coupling_mm_per_s": 0.2, "Vzz_1e21_V_per_m2": 2.61, "asymmetry": 0.83, "Vzz_axis": "along a"}}}, "structure": {"cell": {"a": 4.177, "b": 11.787, "c": 6.924}, "sites": [["Y", "4d", 0, 0.2076, 0], ["Sc", "2a", 0, 0, 0.3853], ["Ru", "2a", 0, 0, 0.7732], ["Ga", "2b", 0.5, 0, 0.0176], ["Ga", "4e", 0.5, 0.1151, 0.6714], ["Ge", "4e", 0.5, 0.1599, 0.2901]], "relaxed_in": "r²SCAN", "starting_structure": "a calculated one from the Open Quantum Materials Database"}, "ground_state": {"method": "r²SCAN", "program": "dft", "energy_above_hull_meV_per_atom": 2, "magnetic_order": "none"}, "notes_on_the_results": {"notes": ["By Löwdin's projections, Ru's d orbitals hold 7.51 electrons, and dxy + dx²−y² − (dxz + dyz)/2 − dz² is +0.18, with z along the axis of Vzz. These counts move charge from anions to cations, so they compare only between sites with like neighbours, and to about 0.03 electron. A positive imbalance makes Vzz more positive, but uneven p orbitals, which aren't counted, often outweigh it."]}, "run_times": {"this_property": ["r²SCAN single point with electric field gradients, 2 runs (9 atoms): 22 s (1,080 k-points) and 43 s (2,304 k-points) on 16 vCPUs (AMD EPYC).", "r²SCAN single point (9 atoms, 480 k-points): 42 s on 4 vCPUs (AMD EPYC).", "Together these used 20 vCPU-minutes."]}}